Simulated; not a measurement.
{"property": "capture of carriers at a defect's level", "host": "zinc-blende GaAs", "formula": "GaAs", "space_group": "F-43m", "defect": "Au on a site of Ga", "symbol": "Au_Ga", "level": "(-1/-2)", "series": ["Capture at the levels of Au_Ga in zinc-blende GaAs", "Capture at the (-1/-2) level of Au_Ga in zinc-blende GaAs, alone and with a neighbouring defect", "Capture at the (-1/-2) level of defects on a site of Ga in zinc-blende GaAs", "Capture at the (-1/-2) level of Au on a cation's site, in several hosts"], "method": "Every value is calculated by DFT, and not measured, in our plane-wave PAW DFT code. Each is under its method's name: the screened hybrid HSE06; DD-r²SCAN, which is r²SCAN with a share of 1/ε∞ = 0.086 of unscreened exact exchange; the middle-range hybrid HISS; or plain r²SCAN, whose gap is too narrow. The cell has 216 sites, on r²SCAN's lattice, with one mean-value k-point and smooth cutoffs centred on 330 eV (HSE06 and HISS) and 420 eV (DD-r²SCAN and r²SCAN). The defect's runs and the band edges take large frozen cores for As. Each charge's start came from a search of many sites, shapes and spins in r²SCAN and HSE06. HSE06 relaxed those starts. To find two states that a downhill path joins, one charge's structure is then given the other charge and relaxed. Each method relaxed both states at those spins, and followed each along the line through the minima, with closed shells kept unpolarised. Lower electronic states were searched for at both minima's structures, and not at the other points. The points take a looser SCF tolerance than the default, which moved a test's energy by under 0.2 meV. Where the carrier leaves its orbital on the defect, the difference of the two curves is extended as a straight line. Levels have Kumagai and Oba's correction (Phys. Rev. B 89, 195205), and count from that method's own band edges. The ions beyond the cell are added, as a second vibration that a point charge displaces, to the relaxation energies, Huang–Rhys factors, light, barriers and cross-sections. Cross-sections follow Alkauskas, Yan and Van de Walle (Phys. Rev. B 90, 075202), on each method's anharmonic curves. All take HSE06's electron–phonon coupling with the bands within 26 meV of the edge, uncorrected for the cell's charge, and a point charge's Sommerfeld factor at HSE06's harmonic mean mass. That analysis is by our own code. There is no spin–orbit coupling, dispersion term, vibrational entropy or narrowing of the gap by vibrations.", "lab_check": {"result": "This kind missed most of the marks that were set before it was compared with measurements. Only its levels passed. The figures are HSE06's, mostly for Si, Ge and GaN, and no gate oxide or silicon nitride was checked.", "levels": "Passed in HSE06 and DD-r²SCAN, and missed in the other two. 55 of 57 were found, and missed by 0.13 eV on average (10% of the gap), and by up to 0.67. DD-r²SCAN's missed by 0.13, HISS's by 0.18 and r²SCAN's by 0.28. Differences within a host missed by 0.14 eV, which is 90% of their mean size, though those over 0.2 eV had the right sign in 93% of pairs. The only three in oxides (Ga₂O₃ and ZnO) were all about 0.4 eV too shallow (34 to 71% of their depth). HSE06's gaps of GaN and AlN are 8% too narrow, and the other hybrids' 5 to 16% too wide. Oxides' gaps may be further off.", "relaxation_energies": "Missed. 20 were too large by 0.17 eV on average (53% of the measured mean), as an offset and not a factor, and the other hybrids' were larger still. In GaN about 0.07 eV of that comes from how the measured ones are defined. Changes within a host were good to 28%, and those over 0.1 eV had the right sign in 96% of pairs. Ten phonon energies were 37% too low, largely as they leave out the ions beyond the cell.", "light": "Missed. All 16 energies were too low, by 0.45 eV on average (17%; DD-r²SCAN's missed by 12% and HISS's by 11%) and by up to 1.3 in ZnO, though changes over 0.2 eV within a host all had the right sign. Ten widths in GaN were within 11% on average, but their order was unreliable.", "cross_sections": "Missed badly. 30 of 44 got a value. The 16 that release under three times their relaxation energy were off by a median factor of 10, and by up to 10⁵. The other 14 were off by a median factor of about 6,000, and by up to 10¹⁰ or more, nearly all too low, as were all 7 at attractive centres.", "barriers": "Missed. The cross-sections' own had a value for only 11, which missed by 0.02 eV on average, or as much as their size. Of the 16 classical barriers on the curves, 8 were under 0.1 eV, and the rest were 0.12 to 2.3 eV. So a high barrier or a small cross-section here doesn't show that the real capture is slow."}, "known_error": "A random sample, of 69 levels of 25 defects, was repeated in HSE06 in a cell about twice as large, at one k-point. In gaps over 2 eV the levels moved by 0.3% of the gap on average, the relaxation energies by 1.5% of their mean and the barriers by 5% of theirs. In narrower gaps those were 1.3%, 7% and 27%, the last mostly in a few cases. Cross-sections typically moved under twofold, but at worst by over 10⁵ (in Ge). By the later, fuller set of those repeats, about one in nine distances between the minima, and one in seven Huang–Rhys factors, moved by 10% or more. Searching 26 crossings in all coordinates changed their barriers by about 20% of their mean, and lowered 5 by over 0.1 eV. In a small cell, VASP's HSE06 repeated 172 sums of the two relaxation energies to 0.3% of their mean in the wider gaps, and to 0.5% in the narrower. In one more it ended in another electronic state, and was 55% higher. A barrier that rests on an extended curve is rough. Searching 47 defects again, with three times the random moves, found a state that was over 0.1 eV lower at 5 of their 154 stable charges (3%), all in oxides.", "definitions": "Q is the mass-weighted distance along the straight line from the higher charge's minimum (x = 0) to the lower's (x = 1). A charge's relaxation energy is its energy at the other's structure above its own minimum. Its phonon energy is from the cell's curvature along Q about that minimum, and its Huang–Rhys factor counts the phonons in its relaxation. A barrier on the curves is the least classical energy at which the two states meet, with the carrier at its band's edge. Tunnelling or a crossing off the line can make a real activation energy far lower, and a repulsive centre's field adds to it. Marcus's is (released − λ)²/4λ, for the mean relaxation energy λ, where the two are within twofold. A capture is inverted if it releases more than the final charge's relaxation energy. Light's energies are vertical ones, between the level and that band's edge. They're given where they lie in the gap and both charges keep the carrier on the defect, and don't show that it glows. A width is at half height, for a Gaussian. It takes one vibration along the line for all those in the cell, and so is narrower than they would give wherever soft and stiff ones both take part. A cross-section is for direct capture by many phonons alone, into one final structure, and is the coefficient over √(3kT/m), with the density-of-states mass. It leaves out capture through excited or hydrogen-like states, other vibrations, Auger capture and light, so a real one can be far larger. The carrier is taken to be in its band, though many oxides trap holes by themselves. A host's atom between the sites, with an empty site beside it, has sometimes just swung aside by about 1 Å, with its bonds whole. A small v is a vacancy.", "notes_with_values_in_HSE06_unless_they_name_another_method": ["Some of these results are doubtful; see the notes after them."], "band_gap_eV": {"HSE06": 1.35, "DD-r²SCAN": 1.35, "HISS": 1.72, "r²SCAN": 0.96}, "level_above_valence_band_eV": {"HSE06": 0.73, "DD-r²SCAN": 0.77, "HISS": 0.85, "r²SCAN": 0.61}, "distance_between_the_minima_u½Å": {"HSE06": 2.45, "DD-r²SCAN": 2.33, "HISS": 2.41, "r²SCAN": 2.2}, "longest_move_of_an_atom_Å": {"HSE06": 0.08, "DD-r²SCAN": 0.08, "HISS": 0.08, "r²SCAN": 0.07}, "part_of_each_relaxation_energy_from_ions_beyond_the_cell_eV": 0.01, "states": [{"charge": -1, "net_spin_μB": 1, "structure_in_HSE06": "One Au lies on a 4-fold site of Ga, with 4 As at 2.49 to 2.53 Å.", "relaxation_energy_eV": {"HSE06": 0.12, "DD-r²SCAN": 0.11, "HISS": 0.13, "r²SCAN": 0.1}, "phonon_energy_meV": {"HSE06": 12, "DD-r²SCAN": 12, "HISS": 13, "r²SCAN": 12}, "Huang_Rhys_factor": {"HSE06": 9.0, "DD-r²SCAN": 8.3, "HISS": 9.5, "r²SCAN": 7.2}}, {"charge": -2, "net_spin_μB": 0, "structure_in_HSE06": "One Au lies on a 4-fold site of Ga, with 4 As at 2.49 Å.", "relaxation_energy_eV": {"HSE06": 0.12, "DD-r²SCAN": 0.12, "HISS": 0.14, "r²SCAN": 0.1}, "phonon_energy_meV": {"HSE06": 12, "DD-r²SCAN": 13, "HISS": 13, "r²SCAN": 12}, "Huang_Rhys_factor": {"HSE06": 9.2, "DD-r²SCAN": 8.5, "HISS": 9.6, "r²SCAN": 7.4}}], "electron_capture": {"reaction": "Au_Ga(-1) + e⁻ → Au_Ga(-2)", "centre": "repulsive", "energy_released_eV": {"HSE06": 0.62, "DD-r²SCAN": 0.58, "HISS": 0.87, "r²SCAN": 0.34}, "barrier_on_the_curves_eV": {"HSE06": 0.55, "DD-r²SCAN": 0.49, "HISS": 1.19, "r²SCAN": 0.14}, "Marcus's_barrier_eV": {"HSE06": 0.51, "DD-r²SCAN": 0.47, "HISS": 0.99, "r²SCAN": 0.15}, "emitted_light_eV": {"HSE06": 0.49, "DD-r²SCAN": 0.46, "HISS": 0.73, "r²SCAN": 0.24}, "its_width_at_0_K_eV": {"HSE06": 0.1, "DD-r²SCAN": 0.1, "HISS": 0.11, "r²SCAN": 0.09}, "absorbed_light_that_frees_the_carrier_eV": {"HSE06": 0.73, "DD-r²SCAN": 0.69, "HISS": 1.0, "r²SCAN": 0.44}, "doubts_on_the_cross_section": "In HSE06 the capture releases over three times its relaxation energy, where one vibration gives far too little, and other routes usually take over. The coupling is that of one of several orbitals of nearly the same energy, so the carrier's own may differ.", "direct_multiphonon_cross_section_at_300_K_cm²": {"HSE06": 4.2e-23, "DD-r²SCAN": 2e-22, "HISS": "under 1e-24", "r²SCAN": 2.2e-18}, "in_HSE06": {"coupling_eV_per_u½Å": 0.0034, "coupling_taken_at": "Au_Ga(-2)", "Sommerfeld_factor_at_300_K": 0.24, "coefficient_at_300_K_cm³_per_s": 2e-15, "cross_section_cm²": {"150 K": "under 1e-24", "450 K": 2.5e-21}, "its_activation_energy_near_300_K_eV": 0.27}}, "hole_capture": {"reaction": "Au_Ga(-2) + h⁺ → Au_Ga(-1)", "centre": "attractive", "energy_released_eV": {"HSE06": 0.73, "DD-r²SCAN": 0.77, "HISS": 0.85, "r²SCAN": 0.61}, "barrier_rests_on_an_extended_curve_in": "HSE06, DD-r²SCAN, HISS and r²SCAN", "barrier_on_the_curves_eV": {"HSE06": 0.86, "DD-r²SCAN": 1.05, "HISS": 1.0, "r²SCAN": 0.77}, "Marcus's_barrier_eV": {"HSE06": 0.78, "DD-r²SCAN": 0.95, "HISS": 0.95, "r²SCAN": 0.68}, "emitted_light_eV": {"HSE06": 0.62, "DD-r²SCAN": 0.66, "HISS": 0.72, "r²SCAN": 0.52}, "its_width_at_0_K_eV": {"HSE06": 0.1, "DD-r²SCAN": 0.1, "HISS": 0.11, "r²SCAN": 0.09}, "absorbed_light_that_frees_the_carrier_eV": {"HSE06": 0.86, "DD-r²SCAN": 0.89, "HISS": 0.99, "r²SCAN": 0.72}, "doubts_on_the_cross_section": "In HSE06 the capture releases over three times its relaxation energy, where one vibration gives far too little, and other routes usually take over. An attractive centre often captures much faster through its hydrogen-like states.", "direct_multiphonon_cross_section_at_300_K_cm²": {"HSE06": 4.3e-23, "DD-r²SCAN": "under 1e-24", "HISS": "under 1e-24", "r²SCAN": 9.6e-22}, "in_HSE06": {"coupling_eV_per_u½Å": 0.015, "coupling_taken_at": "Au_Ga(-1)", "Sommerfeld_factor_at_300_K": 8.7, "coefficient_at_300_K_cm³_per_s": 6.6e-16, "cross_section_cm²": {"150 K": "under 1e-24", "450 K": 8.3e-21}, "its_activation_energy_near_300_K_eV": 0.34}}, "agreement_between_methods": {"the_level_lies": {"in the gap's upper half": "HSE06, DD-r²SCAN and r²SCAN", "in the gap's lower half": "HISS"}, "the_lower_barrier_on_the_curves_is": {"the electron's": "HSE06, DD-r²SCAN and r²SCAN", "the hole's": "HISS"}, "the_electron's_capture_is": {"inverted": "HSE06, DD-r²SCAN, HISS and r²SCAN"}, "the_hole's_capture_is": {"inverted": "HSE06, DD-r²SCAN, HISS and r²SCAN"}, "range_of_λ_among_the_hybrids_as_percent_of_its_mean": 17}, "atoms_in_HSE06": {"orbital_that_takes_the_carrier": "By Löwdin's projections at x = 0.5 and one k-point, which can make like atoms differ, it has 28% on As4 (mostly p), 15% on Au1 (mostly d), 7% on As1 (mostly p) and 7% on As2 (mostly p), and 11% on the half of the atoms that is furthest from the defect.", "bonds_and_near_distances_that_change_most_Å_from_-1_to_-2": ["Ga3–As4 2.446 → 2.405", "Ga4–As4 2.445 → 2.405", "As1–Ga1 2.443 → 2.404", "As4–Au1 2.529 → 2.491", "Ga2–As2 2.441 → 2.404", "Ga5–As4 2.429 → 2.406"], "columns": "atom | place at x = 0, in Å from the defect's middle | move to x = 1, in Å | moments at x = 0 and 1, in μB | Bader charges likewise", "nearest_atoms": ["Au1 | 0.00 0.00 0.00 | 0.03 0.04 0.03 | 0.20 0.00 | -0.28 -0.33", "As1 | 1.54 -1.36 -1.40 | -0.07 -0.03 -0.01 | 0.07 0.00 | -0.61 -0.62", "As2 | -1.40 -1.36 1.54 | -0.01 -0.03 -0.07 | 0.06 0.00 | -0.61 -0.62", "As3 | -1.41 1.50 -1.41 | 0.01 -0.02 0.01 | 0.02 0.00 | -0.64 -0.61", "As4 | 1.48 1.43 1.47 | 0.00 0.05 0.00 | 0.24 0.00 | -0.52 -0.62", "Ga1 | 0.08 -2.75 -2.77 | 0.01 -0.04 -0.02 | 0.02 0.00 | 0.80 0.81", "Ga2 | -2.77 -2.75 0.08 | -0.02 -0.04 0.01 | 0.02 0.00 | 0.81 0.81", "Ga3 | 0.03 2.84 2.85 | 0.06 0.03 0.02 | 0.02 0.00 | 0.80 0.81", "Ga4 | 2.85 2.84 0.03 | 0.01 0.03 0.06 | 0.02 0.00 | 0.80 0.81", "Ga5 | 2.88 0.03 2.88 | -0.02 0.06 -0.02 | 0.01 0.00 | 0.81 0.80"]}, "curves_in_HSE06": {"columns": "x | Q in u½Å | the cell's energy in eV above its own minimum, of Au_Ga(-1) | of Au_Ga(-2). Brackets mark a point that the curve leaves out, as one charge's electrons are changing their state there or before it, and a dash one that wasn't obtained.", "points": ["-5.00 | -12.25 | 2.586 | 3.533", "-3.64 | -8.91 | 1.393 | 2.174", "-2.37 | -5.82 | 0.599 | 1.178", "-1.15 | -2.82 | 0.141 | 0.489", "0.00 | 0.00 | 0.000 | 0.107", "0.25 | 0.61 | 0.006 | 0.061", "0.50 | 1.23 | 0.026 | 0.027", "0.75 | 1.84 | 0.058 | 0.007", "1.00 | 2.45 | 0.104 | 0.000", "2.14 | 5.24 | (0.282) | 0.142", "3.33 | 8.17 | – | 0.603", "4.54 | 11.14 | – | 1.402", "5.81 | 14.24 | – | 2.600"]}, "host_crystal": {"primitive_cell_Å": ["2.8340 -2.8341 0.0000", "-2.8340 0.0000 -2.8340", "2.8340 2.8341 0.0000"], "supercell_matrix": [[3, 6, 3], [3, 0, 3], [3, 0, -3]], "nearest_image_Å": 17, "means_over_directions_in_r²SCAN": {"optical_permittivity": 11.67, "static_permittivity": 13.6, "mean_longitudinal_optical_phonon_meV": 36}, "masses_of_one_band_and_valley_in_HSE06": {"electron": {"density_of_states": 0.061, "harmonic_mean": 0.061}, "hole": {"density_of_states": 0.58, "harmonic_mean": 0.13}}}, "notes_on_the_results": {"notes_with_values_in_HSE06_unless_they_name_another_method": ["In this host bonds that should be equal can come out slightly unequal. "]}, "run_times": ["HSE06 relaxation and search for lower electronic states in our DFT code, 3 runs (216 atoms): 29 to 55 s each on one H100.", "HSE06 in our DFT code: both charges' relaxations, the points of both curves, and the searches for lower electronic states (216 atoms): 404 s on one H100.", "HSE06 relaxation of the perfect supercell, and band edges in the primitive cell, in our DFT code (216 atoms): 11 s on one H200.", "HSE06 electron–phonon couplings with the band edges in our DFT code (216 atoms): 226 s on one H100.", "DD-r²SCAN in our DFT code: both charges' relaxations, the points of both curves, and the searches for lower electronic states (216 atoms): 455 s on one H100.", "DD-r²SCAN relaxation of the perfect supercell, and band edges in the primitive cell, in our DFT code (216 atoms): 17 s on one H200.", "HISS in our DFT code: both charges' relaxations, the points of both curves, and the searches for lower electronic states (216 atoms): 439 s on one H100.", "HISS relaxation of the perfect supercell, and band edges in the primitive cell, in our DFT code (216 atoms): 22 s on one H200.", "r²SCAN in our DFT code: both charges' relaxations, the points of both curves, and the searches for lower electronic states (216 atoms): 2,360 s on 32 vCPUs (AMD EPYC 9755).", "r²SCAN relaxation of the perfect supercell, and band edges in the primitive cell, in our DFT code (216 atoms): 30 s on 32 vCPUs (AMD EPYC)."]}